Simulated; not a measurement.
{"step": "Al(C2H5)(acac)* → Al(C2H5)* + acac*", "abbreviations": {"acac": "acetylacetonate, C5H7O2"}, "face": "IrAl(110)", "about": "Part of a network of reactions for the thermal atomic layer deposition of IrAl on itself. The slab was cut from the crystal at rev-vdW-DF2's lattice (a = 3.006 Å), and is 6.5 Å thick, with its lowest 50% of atoms held and Al and Ir outermost. In rev-vdW-DF2 it had the lowest surface energy, by only 1 to 3%, of 8 endings of 5 low-index faces that aren't polar, each in its smallest cell, at chemical potentials midway between those of the film's equilibria with its two neighbouring solids. In rev-vdW-DF2's tests of this slab with Cl, CO and an adatom, a finer k-mesh than the energies' moved an energy of adsorption by up to 0.04 eV (2.2%), a wider cell (where the site was the same) by 0.02 eV (1.0%), and more held layers by 0.08 eV (4.1%), where the percentages are of those energies' mean size.", "method": "Plane-wave PAW DFT in our DFT code. rev-vdW-DF2 made the structures and vibrations, from starts that learned potentials proposed, and r²SCAN+rVV10, optB88-vdW and RPBE are single points on those structures. optB88-vdW is close kin to rev-vdW-DF2, so their agreement shows little, and RPBE has no dispersion, so it binds large fragments too weakly. A star marks what is adsorbed. Each fragment is alone in its cell on a clean face, where a film that grows is crowded and rough. Energies are electronic, with no zero-point energy unless they say so. The slab is Al56Ir56, with its lowest 56 atoms held, in a cell of 1.79 nm² by 25 Å, with a dipole correction. Its k-mesh is 2×2 shifted for structures and 2×2 shifted for energies, which are extrapolated from a Gaussian smearing of 0.2 eV. Each energy had a search for lower electronic states. rev-vdW-DF2's also tested for a magnet, and the other methods have spin only where it found one. Wavenumbers are with the slab held still, so by the reduced mass the stretch of a bond to one of its atoms is too low, by up to about half where that atom is much the lighter. Reactants and products are each at their lowest found, and apart, from runs that aren't among those timed here. Atoms count as bonded within 1.22 times the sum of their covalent radii plus 0.1 Å, and hollows of different stacking aren't told apart.", "search": "The learned potential PET-MAD began 32 scans, and refined the lowest, which it also tried at 24 other places. Another learned potential climbed from 32 copies of the lowest tops. DFT tried 2 of the lowest paths, and a lower one may exist. Moves between sites and conformers are taken to be faster than the step. One calculator jumped between all these structures, which is the likely cause of any warning on its trajectory's energy.", "known_errors": ["Against 15 barriers of small molecules on Ru, Rh, Ir and NiAl, derived from measurements (three are those of functionals that match molecular beams, one of them RPBE), the mean absolute error was 0.41 eV (46% of the mean size) in rev-vdW-DF2, 0.50 (55%) in r²SCAN+rVV10, 0.35 (39%) in optB88-vdW and 0.16 (18%) in RPBE. On average rev-vdW-DF2 put the 7 from the gas 0.56 eV (77%) too low, the 5 splittings on the surface 0.29 eV (31%) too low and the 3 recombinations 0.28 eV (22%) too high. In rev-vdW-DF2, 29 differences between them of over 0.2 eV (0.87 on average) were 58% off, and 86% had the right sign. So rev-vdW-DF2 missed our pass mark (0.2 eV and 25%, with differences under 50% off and 85% right in sign). RPBE met it. Trends between faces are barely tested. No measured case had a halogen, a precursor or a large ligand, or was on Mo or a silicide.", "In all 26 whole reactions that were checked against tabulated enthalpies (of metal halides, carbonyls and RuO₄), all four methods put the way from the gaseous precursor to the film too far uphill, by a mean 1.6 to 1.9 eV a molecule (47% to 57% of the mean size). Their spread doesn't show this error, and how it's shared among the steps is unknown.", "A random 162 steps were searched again on PET-MAD alone, about three times as hard and from another seed. In rev-vdW-DF2 its top was over 0.1 eV lower (about 14% of a typical barrier) in 24, and that much higher in 11. Only 10 of the lower ones were converged saddles that lead to the products, and those were at most 0.5 eV lower.", "As a test of the program alone, VASP made r²SCAN+rVV10 single points on the same structures for 1099 steps of smaller fragments without spin. Its barriers differed from our DFT code's by a mean 0.004 eV (0.6% of their mean size), and by at most 0.03."], "outcome": "The top is a saddle that was converged on DFT's forces, with a negative curvature along its mode. DFT relaxations from its two sides gave the structures before and after it. Those could stop at 0.05 eV/Å, so either may be a shelf and no true minimum.", "top_above_the_reactants_eV": {"rev-vdW-DF2": 1.38, "r²SCAN+rVV10": 1.57, "optB88-vdW": 1.28, "RPBE": 1.28, "range": "0.29 eV, 21% of their mean size (0.29 eV without RPBE)"}, "reaction_energy_eV": {"rev-vdW-DF2": 0.88, "r²SCAN+rVV10": 0.91, "optB88-vdW": 0.97, "RPBE": 0.57, "range": "0.40 eV, 48% of their mean size (0.09 eV without RPBE)", "signs": "agree"}, "rates": {"about": "By transition-state theory, at kT/h over the highest in free energy of the top and the two sides, with no tunnelling, diffusion or count of equivalent paths. Where two fragments meet, a constant is per site, and is to be multiplied by both coverages. The adsorbate's atoms vibrate harmonically on a rigid slab, with imaginary modes and those under 50 cm⁻¹ raised to that, which understates the entropy of what is loosely bound.", "°C": [200, 300, 400], "forward": {"rev-vdW-DF2_zero_point_change_to_the_top_eV": -0.03, "rev-vdW-DF2_prefactor_over_the_top_at_300_°C_per_s": "1.4e+13", "log10_rate_constant_per_s": {"rev-vdW-DF2": [-1.3, 1.3, 3.1], "r²SCAN+rVV10": [-3.3, -0.4, 1.7], "optB88-vdW": [-0.2, 2.2, 3.9], "RPBE": [-0.2, 2.2, 3.8], "range": [3.1, 2.6, 2.2], "range_without_RPBE": [3.1, 2.6, 2.2]}}, "backward": {"rev-vdW-DF2_zero_point_change_to_the_top_eV": -0.01, "rev-vdW-DF2_prefactor_over_the_top_at_300_°C_per_s": "6.6e+11", "log10_rate_constant_per_s": {"rev-vdW-DF2": [6.6, 7.5, 8.1], "r²SCAN+rVV10": [4.8, 6.0, 6.9], "optB88-vdW": [8.6, 9.2, 9.6], "RPBE": [4.3, 5.6, 6.5], "range": [4.3, 3.6, 3.1], "range_without_RPBE": [3.8, 3.2, 2.7]}}}, "in_rev-vdW-DF2": {"apart": {"Al(C2H5)(acac)*": "Al to 2 Al and 1 Ir; C to 1 Ir (×3); O to 1 Al (×2)", "Al(C2H5)*": "Al to 2 Al and 2 Ir", "acac*": "C to 1 Ir (×2); O to 1 Al and 1 Ir; O to 1 Al"}, "along_the_path": {"before": {"eV_against_the_top_on_the_structures_mesh": -0.07, "parting_Al1–O22_Å": 2.15, "bonded": "Al to 2 Al and 2 Ir; C to 1 Ir (×3); O to 2 Al; O to 1 Al"}, "top": {"eV_against_the_top_on_the_structures_mesh": 0.0, "parting_Al1–O22_Å": 2.8, "bonded": "Al to 2 Al and 2 Ir; C to 1 Ir (×2); O to 2 Al; O to 1 Al"}, "after": {"eV_against_the_top_on_the_structures_mesh": -0.05, "parting_Al1–O22_Å": 3.04, "bonded": "Al to 2 Al and 2 Ir; C to 1 Ir (×3); O to 2 Al; O to 1 Al"}}, "at_the_top": {"bonds_to_the_slab_Å": {"Al1–Ir(s)": [2.46, 2.5], "Al1–Al(s)": [2.87, 2.98], "C13–Ir(s)": [2.11], "O14–Al(s)": [1.86, 2.0], "C17–Ir(s)": [2.21], "O22–Al(s)": [1.8]}, "own_bonds_Å": {"Al1–C2": 1.96, "C2–C5": 1.54, "C9–C13": 1.52, "C13–O14": 1.44, "C13–C15": 1.46, "C15–C17": 1.46, "C17–C18": 1.52, "C17–O22": 1.39}, "bader_charge_e": -0.62, "bader_charges_e": {"Al1": 1.95, "C2": -0.67, "C5": 0.04, "C9": 0.04, "C13": 0.33, "O14": -1.39, "C15": -0.11, "C17": 0.45, "C18": 0.04, "O22": -1.33}, "work_function_eV": {"clean": 5.18, "with_it": 4.66}, "d_band_centre_of_the_bonded_atoms_when_clean_eV": -1.7, "largest_move_of_a_slab_atom_Å": 1.38, "wavenumbers_cm-1": "21 33 53 87 126 148 173 181 187 205 218 225 255 262 266 273 287 301 346 386 464 489 532 583 597 621 694 747 815 901 918 930 940 976 991 1010 1023 1030 1129 1161 1184 1211 1218 1348 1351 1363 1365 1388 1418 1420 1423 1425 1446 1455 2912 2913 2918 2924 2963 2982 2982 2992 2993 3015 3025 3042", "structure_Å": "Al1 0.00 0.00 1.81; C2 0.24 0.05 3.76; H3 0.91 -0.79 4.03; H4 -0.73 -0.16 4.24; C5 0.82 1.38 4.26; H6 1.79 1.61 3.78; H7 0.15 2.23 4.05; H8 0.99 1.37 5.35; C9 -6.74 0.27 2.91; H10 -7.42 -0.55 2.65; H11 -6.27 0.05 3.88; H12 -7.34 1.19 3.01; C13 -5.66 0.43 1.85; O14 -4.93 -0.80 1.71; C15 -4.89 1.67 1.92; H16 -5.46 2.50 2.35; C17 -3.44 1.85 2.00; C18 -2.95 2.90 2.98; H19 -3.56 3.81 2.94; H20 -1.91 3.17 2.77; H21 -3.01 2.49 4.01; O22 -2.69 0.68 2.13; Al(s) -1.21 1.70 -0.15; Al(s) 1.40 -1.85 -0.06; Ir(s) -1.05 -1.00 -0.17; Ir(s) 1.32 0.82 -0.14; Ir(s) -6.22 0.98 -0.11; Al(s) -3.16 -0.74 1.13; Al(s) -5.84 -1.68 0.16; Ir(s) -3.64 2.64 -0.05"}}, "notes": ["Whatever has over nine atoms other than H is in a wider cell than the rest. Each energy is taken against its own cell's clean slab."], "doubts": ["Some of these results are doubtful; see the notes after them."], "notes_on_the_results": {"doubts": ["On a rigid slab the saddle has no imaginary mode, so its lowest one is left out of the rates.", "The top moves an atom of the slab by 1.38 Å, so it doesn't simply lie on the face as that was cut."]}, "run_times": ["a search for a fragment's poses with the learned potential PET-MAD (134 atoms): 837 s on 16 vCPUs (AMD EPYC).", "a search for a step's saddles with the learned potential PET-MAD (134 atoms): 2,181 s on 16 vCPUs (Intel Xeon).", "rev-vdW-DF2 search for a saddle and its ends in our DFT code, with the learned potential PET-MAD choosing the steps, 2 runs (134 atoms): 1,138 to 1,195 s each on 16 vCPUs (AMD EPYC, Intel Xeon).", "rev-vdW-DF2 relaxation of a slab in our DFT code (112 atoms): 81 s on 16 vCPUs (AMD EPYC).", "rev-vdW-DF2 single point on a slab in our DFT code, with a search for lower electronic states, 3 runs (112 to 134 atoms): 57 to 543 s each on 16 vCPUs (AMD EPYC).", "r²SCAN+rVV10 single point on a slab in our DFT code, with a search for lower electronic states, 2 runs (112 to 134 atoms): 211 to 245 s each on 16 vCPUs (AMD EPYC).", "optB88-vdW single point on a slab in our DFT code, with a search for lower electronic states, 2 runs (112 to 134 atoms): 65 to 75 s each on 16 vCPUs (AMD EPYC).", "RPBE single point on a slab in our DFT code, with a search for lower electronic states, 2 runs (112 to 134 atoms): 42 to 50 s each on 16 vCPUs (AMD EPYC).", "searches for saddles and their ends with a learned potential, and not DFT (134 atoms): 36 s on one shared H100.", "rev-vdW-DF2 force constants of an adsorbate by finite differences in our DFT code, 4 runs (134 atoms): 722 to 984 s each on 16 vCPUs (AMD EPYC)."]}